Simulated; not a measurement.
{"material": "amorphous SiO₂/largely crystalline HfO₂ with an oxide layer of 75% Sc and 25% Be", "family": "dipole layers between amorphous silica and largely crystalline hafnia", "design": {"dopant": "Be", "codopant": "Sc", "share": 75}, "added_cations_1e14_per_cm2": {"Be": 1.81, "Sc": 5.44}, "method": "Learned potentials made this structure. NEP89 quenched the two films, and PET-MAD relaxed them, and then, with every mass set to 25 u, melted the middle of the stack at 5000 K, held it at 3200 K for 4.5 ps, cooled it to 1400 K in 9 ps and then to 100 K, and relaxed it. r²SCAN at 500 eV (PAW, Γ point, dipole correction) then relaxed it for up to 12 steps, towards 0.12 eV/Å. Atoms tagged 0 stayed where the potentials put them, and those tagged 2 moved as one body. The undoped stacks' and crystalline oxides' values were calculated beforehand in the DFT code, with the same PAW files. A threshold shift is the vacuum step of a blank, which is the same stack with a layer of HfO₂, less this stack's.", "check_against_measurements": "This method missed its check: for six elements, differences between mean shifts were 0.32 V off, where 0.25 was allowed and predicting no change gives 0.44. That supports a large change's direction, and not its size. The other quantities are unchecked. No measured shift was compared for Be. Measured with Sc alone, in other stacks: −0.05 V for a whole film of its oxide, with fixed charge taken out (Adachi et al., ECS Transactions 11(4), 157, 2007).", "limits": "There is no silicon channel, gate metal or fixed charge, and the layer was put at the interface by hand. The potentials have no explicit long-range electrostatics. PET-MAD's energies favour large dipoles more than r²SCAN's do, so it probably exaggerates differences between layers. The slab's free faces can set its gap. The melt's height is fixed by an assumed volume for each oxide, which the added thickness mostly repeats.", "note": "This is one small glass. Its step scatters from glass to glass by 0.6 to 1.2 V, depending on the layer, so only the mean of many is a prediction. A state's shares are as the DFT code divides it among the atoms, and another division would give other shares.", "zero_of_the_shifts": "The blank only adds HfO₂ to HfO₂, which should shift nothing, yet its vacuum step lies 0.26 ± 0.05 V from that of the stack with no layer, for an unknown cause. So the zero of these shifts is unsure by about that much, and those from the blank were mostly more negative than the measured ones. This layer's mean shift is negative from the blank and positive from the stack with no layer, so the calculation doesn't show which way it moves a threshold.", "threshold_shift_of_all_cells_V": {"mean": -0.103, "standard_error": 0.061, "cells": 128, "mean_from_the_stack_with_no_layer": 0.162}, "r2SCAN": {"vacuum_step_hafnia_less_silica_eV": -1.975, "slab_gap_eV": 3.971, "highest_filled_state_shares": {"Si": 0.02, "O": 0.94, "Hf": 0.01, "Be": 0.01, "Sc": 0.02}, "lowest_empty_state_shares": {"Si": 0.0, "O": 0.39, "Hf": 0.61, "Be": 0.0, "Sc": 0.0}, "threshold_shift_V": -0.046, "largest_force_left_eV_per_angstrom": 0.093, "dopants": {"Be": {"effective_coordination_number": 3.39, "oxygen_bond_angstrom": 1.591, "share_of_its_oxygens_on_Si": 0.71, "share_of_its_oxygens_on_Hf": 0.29}, "Sc": {"effective_coordination_number": 4.41, "oxygen_bond_angstrom": 2.049, "share_of_its_oxygens_on_Si": 0.62, "share_of_its_oxygens_on_Hf": 0.5}}, "Si_O_Si_bridges": 39, "oxygens_on_one_Si": 18, "O_O_bonds": 0}, "structure_from_the_learned_potentials": {"cell_angstrom": [10.5, 10.5, 28.0], "elements": "Si O Si O Si O Si Si O O O Si O Si O O O Si O O O O Si O Si O O O O Si O O O O O O Si Si Si Si Si O O O O O Si O O O O O O O O O Si O O O Si Si O O O Si O Si O O Si Si O O Hf Hf O O Hf O Hf O O O O Hf Hf O Hf O Hf O O Hf O O O O O Hf O Hf O O O O Hf O O O O Hf O O Hf O O Hf Hf O O Hf O Hf Hf O Hf O O O Hf O O O Hf O O O O O O Hf Hf O Be O O O Sc Sc Be O O O Sc O Sc O Sc Sc O O O", "tags": "0101000011111101111111011001100100101110100001111000001000010100110100101212211221211221122211122111212111112212111122111222121212212212221212221111111111111111111", "positions_angstrom": [[3.743, 9.258, 7.124], [4.616, 3.878, 10.837], [0.996, 9.025, 6.282], [3.791, 9.51, 11.811], [5.669, 6.847, 7.29], [3.729, 0.395, 7.337], [1.188, 6.043, 5.963], [9.689, 3.949, 5.731], [9.47, 9.009, 14.621], [0.411, 9.064, 12.351], [10.04, 6.522, 12.157], [8.688, 1.467, 9.133], [1.218, 7.736, 10.248], [1.241, 3.622, 10.569], [6.398, 7.084, 8.715], [5.466, 8.547, 13.349], [4.775, 5.802, 12.989], [7.79, 5.255, 12.372], [0.225, 4.533, 9.725], [8.698, 0.377, 10.388], [6.586, 4.111, 12.521], [0.375, 2.391, 11.261], [3.985, 4.706, 6.084], [8.294, 9.387, 12.424], [2.881, 0.292, 11.27], [5.349, 4.508, 5.158], [6.988, 3.467, 6.992], [8.584, 2.822, 9.973], [2.202, 0.993, 12.573], [10.188, 5.199, 8.397], [9.614, 4.097, 7.358], [9.89, 0.871, 13.071], [8.946, 6.193, 8.681], [3.477, 3.138, 6.322], [1.818, 4.503, 11.759], [4.702, 2.614, 8.404], [4.923, 4.233, 12.411], [5.404, 9.752, 12.249], [3.977, 2.74, 9.866], [4.295, 1.884, 7.02], [7.887, 9.534, 10.872], [2.595, 9.152, 5.974], [4.532, 5.652, 7.334], [8.241, 4.316, 5.026], [0.747, 9.041, 7.893], [2.406, 3.07, 9.589], [0.727, 7.556, 11.82], [8.338, 8.309, 9.958], [2.74, 8.788, 14.621], [8.18, 1.117, 5.988], [0.695, 7.567, 5.615], [9.844, 1.242, 7.997], [0.072, 10.287, 5.794], [0.232, 5.026, 5.145], [1.877, 10.242, 10.117], [2.716, 5.594, 5.559], [6.854, 4.629, 5.84], [5.634, 1.477, 6.207], [7.288, 1.22, 8.398], [6.271, 9.632, 10.877], [9.772, 1.103, 6.346], [9.697, 9.745, 13.2], [5.046, 8.304, 6.787], [3.22, 8.6, 8.517], [7.54, 5.963, 10.929], [7.774, 6.834, 9.573], [6.85, 6.189, 6.35], [1.738, 8.883, 9.202], [0.929, 5.877, 7.574], [10.278, 2.436, 5.547], [2.489, 10.099, 15.497], [7.044, 1.832, 6.902], [5.766, 5.309, 15.465], [3.167, 3.11, 20.961], [5.694, 1.591, 17.615], [1.918, 6.602, 22.548], [6.022, 4.856, 22.972], [9.914, 10.15, 17.35], [3.198, 10.05, 18.832], [0.772, 4.853, 22.974], [1.919, 3.104, 22.548], [4.31, 1.383, 19.313], [8.416, 3.103, 20.962], [2.175, 9.539, 17.02], [9.624, 2.99, 17.175], [9.83, 8.352, 21.444], [7.168, 3.104, 22.548], [4.14, 6.667, 17.318], [2.917, 3.1, 18.752], [0.774, 8.353, 22.968], [4.581, 8.356, 21.443], [5.696, 10.106, 21.158], [4.246, 4.829, 19.249], [5.332, 4.886, 17.276], [9.091, 4.251, 12.608], [0.774, 1.354, 22.971], [8.416, 6.607, 20.961], [9.737, 1.429, 19.299], [9.222, 7.154, 16.993], [5.624, 8.138, 17.672], [3.215, 4.858, 22.92], [8.346, 6.802, 18.814], [0.444, 6.601, 21.158], [7.232, 1.213, 18.831], [4.356, 8.307, 19.344], [1.701, 4.738, 18.924], [0.452, 1.411, 17.205], [9.716, 8.317, 19.317], [0.446, 3.104, 21.157], [3.165, 10.104, 20.96], [1.89, 1.226, 18.604], [9.831, 4.852, 21.445], [4.262, 3.079, 17.215], [0.301, 5.246, 15.21], [0.522, 4.975, 13.246], [1.839, 8.403, 19.154], [8.466, 1.358, 22.919], [1.917, 10.103, 22.545], [0.459, 8.393, 17.668], [1.659, 3.182, 16.927], [1.892, 6.874, 12.75], [9.831, 1.355, 21.444], [6.023, 1.354, 22.973], [7.167, 6.605, 22.547], [8.417, 2.966, 18.819], [3.216, 8.354, 22.918], [2.818, 6.525, 18.86], [3.215, 1.356, 22.913], [6.617, 6.264, 18.066], [8.462, 4.856, 22.916], [4.581, 4.856, 21.444], [9.318, 4.927, 19.024], [8.466, 8.355, 22.92], [8.415, 10.106, 20.962], [0.414, 4.743, 17.128], [5.695, 3.105, 21.159], [3.166, 6.605, 20.961], [6.024, 8.357, 22.971], [4.832, 10.066, 17.502], [0.442, 10.103, 21.158], [6.73, 3.495, 17.883], [4.583, 1.354, 21.442], [7.169, 10.105, 22.549], [5.695, 6.606, 21.157], [0.778, 1.74, 12.723], [3.984, 1.291, 10.614], [3.768, 0.59, 15.246], [5.761, 0.551, 13.101], [8.933, 2.332, 11.801], [8.518, 10.18, 18.904], [5.995, 5.79, 14.083], [1.005, 2.982, 13.749], [1.297, 0.739, 15.41], [7.221, 8.603, 18.778], [3.634, 7.648, 13.295], [6.582, 8.489, 15.889], [5.678, 10.271, 14.96], [1.325, 6.605, 17.372], [8.237, 7.613, 15.198], [2.773, 2.214, 14.267], [4.134, 3.276, 13.419], [6.557, 1.122, 15.966], [7.508, 6.243, 13.669]]}, "structure_after_r2SCAN": {"cell_angstrom": [10.5, 10.5, 28.0], "elements": "Si O Si O Si O Si Si O O O Si O Si O O O Si O O O O Si O Si O O O O Si O O O O O O Si Si Si Si Si O O O O O Si O O O O O O O O O Si O O O Si Si O O O Si O Si O O Si Si O O Hf Hf O O Hf O Hf O O O O Hf Hf O Hf O Hf O O Hf O O O O O Hf O Hf O O O O Hf O O O O Hf O O Hf O O Hf Hf O O Hf O Hf Hf O Hf O O O Hf O O O Hf O O O O O O Hf Hf O Be O O O Sc Sc Be O O O Sc O Sc O Sc Sc O O O", "tags": "0101000011111101111111011001100100101110100001111000001000010100110100101212211221211221122211122111212111112212111122111222121212212212221212221111111111111111111", "positions_angstrom": [[3.743, 9.258, 7.124], [4.739, 3.934, 10.772], [0.996, 9.025, 6.282], [3.888, 9.575, 11.736], [5.669, 6.847, 7.29], [3.729, 0.395, 7.337], [1.188, 6.043, 5.963], [9.689, 3.949, 5.731], [9.77, 9.103, 14.543], [0.562, 9.156, 12.246], [10.112, 6.623, 12.172], [8.692, 1.484, 9.126], [1.251, 7.752, 10.196], [1.3, 3.669, 10.533], [6.398, 7.084, 8.715], [5.565, 8.648, 13.289], [4.971, 5.918, 12.828], [7.96, 5.328, 12.298], [0.244, 4.57, 9.732], [8.756, 0.403, 10.374], [6.765, 4.161, 12.439], [0.44, 2.456, 11.236], [3.985, 4.706, 6.084], [8.446, 9.383, 12.384], [2.94, 0.344, 11.217], [5.349, 4.508, 5.158], [6.988, 3.467, 6.992], [8.602, 2.84, 9.965], [2.282, 1.054, 12.518], [10.188, 5.199, 8.397], [9.614, 4.097, 7.358], [9.99, 0.947, 13.014], [8.946, 6.193, 8.681], [3.477, 3.138, 6.322], [1.94, 4.563, 11.681], [4.702, 2.614, 8.404], [5.106, 4.322, 12.324], [5.509, 9.817, 12.145], [4.027, 2.798, 9.858], [4.295, 1.884, 7.02], [7.992, 9.537, 10.839], [2.595, 9.152, 5.974], [4.532, 5.652, 7.334], [8.241, 4.316, 5.026], [0.747, 9.041, 7.893], [2.461, 3.122, 9.555], [0.811, 7.62, 11.771], [8.43, 8.341, 9.882], [2.83, 8.852, 14.449], [8.18, 1.117, 5.988], [0.695, 7.567, 5.615], [9.844, 1.242, 7.997], [0.072, 10.287, 5.794], [0.232, 5.026, 5.145], [1.929, 10.286, 10.073], [2.716, 5.594, 5.559], [6.854, 4.629, 5.84], [5.634, 1.477, 6.207], [7.288, 1.22, 8.398], [6.375, 9.576, 10.798], [9.772, 1.103, 6.346], [9.86, 9.827, 13.108], [5.046, 8.304, 6.787], [3.22, 8.6, 8.517], [7.593, 6.036, 10.894], [7.798, 6.885, 9.534], [6.85, 6.189, 6.35], [1.753, 8.917, 9.182], [0.929, 5.877, 7.574], [10.278, 2.436, 5.547], [2.791, 10.203, 15.289], [7.044, 1.832, 6.902], [5.998, 5.46, 15.266], [3.696, 3.268, 20.735], [6.174, 1.75, 17.376], [2.447, 6.759, 22.321], [6.55, 5.014, 22.745], [10.383, 10.275, 17.172], [3.684, 10.199, 18.605], [1.301, 5.01, 22.748], [2.448, 3.262, 22.321], [4.82, 1.528, 19.088], [8.946, 3.261, 20.735], [2.626, 9.686, 16.842], [10.058, 3.138, 16.979], [10.359, 8.51, 21.217], [7.698, 3.262, 22.322], [4.605, 6.841, 17.148], [3.399, 3.228, 18.542], [1.303, 8.51, 22.741], [5.11, 8.514, 21.217], [6.225, 10.263, 20.932], [4.746, 4.982, 19.038], [5.772, 5.028, 17.091], [9.247, 4.32, 12.558], [1.303, 1.512, 22.744], [8.944, 6.765, 20.734], [10.233, 1.589, 19.068], [9.695, 7.287, 16.812], [6.099, 8.283, 17.46], [3.744, 5.015, 22.693], [8.814, 6.958, 18.602], [0.973, 6.758, 20.932], [7.734, 1.354, 18.564], [4.859, 8.49, 19.132], [2.195, 4.873, 18.74], [0.869, 1.566, 17.086], [10.208, 8.456, 19.107], [0.975, 3.262, 20.931], [3.694, 10.261, 20.733], [2.378, 1.374, 18.424], [10.36, 5.01, 21.218], [4.718, 3.212, 17.005], [0.592, 5.401, 15.112], [0.674, 5.043, 13.166], [2.323, 8.544, 18.952], [8.995, 1.515, 22.693], [2.446, 10.26, 22.318], [0.934, 8.518, 17.452], [2.099, 3.313, 16.727], [2.005, 6.927, 12.647], [10.36, 1.512, 21.217], [6.552, 1.512, 22.746], [7.696, 6.763, 22.32], [8.869, 3.118, 18.603], [3.745, 8.512, 22.692], [3.29, 6.681, 18.659], [3.744, 1.514, 22.686], [7.124, 6.412, 17.77], [8.992, 5.013, 22.69], [5.11, 5.013, 21.218], [9.82, 5.077, 18.802], [8.995, 8.513, 22.693], [8.944, 10.264, 20.736], [0.85, 4.886, 17.001], [6.224, 3.262, 20.933], [3.695, 6.762, 20.734], [6.553, 8.515, 22.744], [5.293, 10.218, 17.24], [0.971, 10.261, 20.931], [7.2, 3.648, 17.655], [5.112, 1.512, 21.216], [7.698, 10.262, 22.322], [6.224, 6.764, 20.93], [0.874, 1.823, 12.678], [4.049, 1.351, 10.601], [4.075, 0.645, 14.977], [5.994, 0.629, 12.905], [8.98, 2.399, 11.795], [8.998, 10.307, 18.684], [6.171, 6.021, 13.915], [1.14, 3.063, 13.692], [1.615, 0.855, 15.274], [7.699, 8.742, 18.569], [3.754, 7.722, 13.143], [6.992, 8.617, 15.67], [6.025, 10.379, 14.785], [1.808, 6.732, 17.174], [8.604, 7.649, 15.034], [2.936, 2.327, 14.18], [4.295, 3.409, 13.352], [6.953, 1.282, 15.693], [7.696, 6.359, 13.55]]}, "run_times": ["melt and quench of 2 cells with the learned potential PET-MAD, 64 runs (163 atoms): 2,626 to 5,977 s each on 4 vCPUs (AMD EPYC, Intel Xeon).", "r²SCAN relaxation, 128 runs (163 atoms): 97 to 1,027 s each on 16 vCPUs (AMD EPYC, Intel Xeon).", "HSE06 single point, 4 runs (163 atoms): 608 to 987 s each on 16 vCPUs (AMD EPYC, Intel Xeon)."]}